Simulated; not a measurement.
{"material": "amorphous SiO₂/largely crystalline HfO₂ with an oxide layer of 50% Ce and 50% In", "family": "dipole layers between amorphous silica and largely crystalline hafnia", "design": {"dopant": "Ce", "codopant": "In", "share": 50}, "added_cations_1e14_per_cm2": {"Ce": 3.63, "In": 3.63}, "method": "Learned potentials made this structure. NEP89 quenched the two films, and PET-MAD relaxed them, and then, with every mass set to 25 u, melted the middle of the stack at 5000 K, held it at 3200 K for 4.5 ps, cooled it to 1400 K in 9 ps and then to 100 K, and relaxed it. r²SCAN at 500 eV (PAW, Γ point, dipole correction) then relaxed it for up to 12 steps, towards 0.12 eV/Å. Atoms tagged 0 stayed where the potentials put them, and those tagged 2 moved as one body. The undoped stacks' and crystalline oxides' values were calculated beforehand in the DFT code, with the same PAW files. A threshold shift is the vacuum step of a blank, which is the same stack with a layer of HfO₂, less this stack's.", "check_against_measurements": "This method missed its check: for six elements, differences between mean shifts were 0.32 V off, where 0.25 was allowed and predicting no change gives 0.44. That supports a large change's direction, and not its size. The other quantities are unchecked. No measured shift was compared for Ce. No measured shift was compared for In.", "limits": "There is no silicon channel, gate metal or fixed charge, and the layer was put at the interface by hand. The potentials have no explicit long-range electrostatics. PET-MAD's energies favour large dipoles more than r²SCAN's do, so it probably exaggerates differences between layers. The slab's free faces can set its gap. The melt's height is fixed by an assumed volume for each oxide, which the added thickness mostly repeats.", "note": "This is one small glass. Its step scatters from glass to glass by 0.6 to 1.2 V, depending on the layer, so only the mean of many is a prediction. A state's shares are as the DFT code divides it among the atoms, and another division would give other shares.", "zero_of_the_shifts": "The blank only adds HfO₂ to HfO₂, which should shift nothing, yet its vacuum step lies 0.26 ± 0.05 V from that of the stack with no layer, for an unknown cause. So the zero of these shifts is unsure by about that much, and those from the blank were mostly more negative than the measured ones.", "threshold_shift_of_all_cells_V": {"mean": -0.339, "standard_error": 0.061, "cells": 121, "mean_from_the_stack_with_no_layer": -0.083}, "r2SCAN": {"vacuum_step_hafnia_less_silica_eV": -1.183, "slab_gap_eV": 1.611, "highest_filled_state_shares": {"Si": 0.0, "O": 0.89, "Hf": 0.01, "Ce": 0.08, "In": 0.01}, "lowest_empty_state_shares": {"Si": 0.0, "O": 0.04, "Hf": 0.0, "Ce": 0.95, "In": 0.0}, "threshold_shift_V": -0.236, "largest_force_left_eV_per_angstrom": 0.506, "dopants": {"Ce": {"effective_coordination_number": 5.78, "oxygen_bond_angstrom": 2.286, "share_of_its_oxygens_on_Si": 0.05, "share_of_its_oxygens_on_Hf": 0.81}, "In": {"effective_coordination_number": 4.36, "oxygen_bond_angstrom": 2.101, "share_of_its_oxygens_on_Si": 0.31, "share_of_its_oxygens_on_Hf": 0.56}}, "Si_O_Si_bridges": 44, "oxygens_on_one_Si": 8, "O_O_bonds": 0}, "structure_from_the_learned_potentials": {"cell_angstrom": [10.5, 10.5, 29.0], "elements": "Si O O Si Si Si Si O O Si Si O Si O O O O O O Si O O Si O O O O Si O Si O Si O O O O O O Si O O O Si O Si O Si Si O Si O Si Si O O Si O O O O O O O Si O Si O O O O O O O O O Hf Hf Hf O O O Hf O Hf O Hf O Hf Hf Hf O O O Hf O O Hf Hf O O Hf Hf O O O Hf O O Hf O O Hf O O O O O Hf Hf O O Hf O O Hf O O Hf Hf O O O O O O O O O O O Hf O O O O O O O Ce In In O O O In O Ce Ce Ce O In O O O O O", "tags": "0001100000110101011101100110010111110111010011111000110111100100101010101212122222122221221121121121212111221112112121221122122221112112112111221111111111111111111111", "positions_angstrom": [[0.76, 0.581, 5.82], [4.452, 4.374, 7.986], [8.65, 3.185, 6.709], [3.647, 3.566, 12.187], [10.021, 5.108, 10.31], [4.683, 7.5, 6.519], [5.706, 1.906, 5.912], [0.191, 9.733, 6.526], [2.17, 0.05, 5.167], [8.631, 1.666, 6.12], [6.122, 6.845, 10.448], [4.543, 6.836, 10.158], [9.533, 9.768, 7.669], [6.603, 9.308, 13.516], [4.379, 6.017, 5.906], [0.635, 4.328, 11.21], [1.183, 1.844, 6.745], [1.667, 0.487, 10.74], [8.777, 5.164, 11.313], [8.091, 1.345, 11.92], [5.341, 3.475, 5.647], [5.651, 10.054, 9.201], [7.486, 4.531, 12.016], [3.704, 10.429, 7.422], [3.813, 7.754, 7.875], [4.298, 10.13, 11.439], [0.02, 6.659, 10.187], [9.352, 4.511, 7.312], [2.787, 3.875, 6.009], [0.781, 4.271, 12.846], [4.206, 8.718, 5.529], [7.851, 9.925, 14.311], [10.271, 10.061, 9.074], [6.2, 2.86, 15.377], [6.692, 5.321, 16.431], [8.321, 0.834, 13.479], [7.197, 1.58, 5.369], [6.321, 8.33, 11.111], [3.221, 4.336, 9.101], [6.353, 5.539, 11.387], [8.646, 0.603, 7.362], [3.674, 4.048, 10.617], [1.56, 3.396, 6.956], [2.054, 3.38, 8.501], [3.248, 7.183, 9.273], [4.926, 4.916, 20.188], [0.903, 7.725, 11.059], [3.233, 0.84, 10.999], [2.193, 8.103, 10.098], [7.62, 7.162, 7.668], [9.89, 1.242, 5.126], [4.726, 0.668, 8.452], [5.819, 9.852, 10.819], [3.29, 1.973, 12.131], [8.622, 8.436, 7.665], [0.12, 0.004, 10.584], [7.1, 6.771, 9.155], [3.869, 1.407, 9.603], [7.536, 4.816, 13.635], [9.582, 4.357, 8.909], [0.354, 4.46, 6.677], [0.035, 9.097, 11.409], [4.675, 0.869, 5.192], [4.265, 4.461, 6.361], [9.51, 1.056, 11.145], [3.661, 10.243, 5.797], [2.491, 5.786, 9.02], [8.454, 5.859, 7.084], [2.404, 4.255, 13.055], [5.608, 1.663, 7.529], [7.608, 2.903, 11.796], [6.298, 7.531, 6.781], [2.421, 5.102, 19.887], [6.548, 1.548, 23.871], [7.362, 3.093, 18.465], [5.11, 1.547, 22.346], [0.838, 1.528, 18.441], [10.366, 5.042, 22.341], [6.222, 10.296, 22.059], [8.993, 5.041, 23.81], [3.696, 6.802, 21.866], [10.36, 1.546, 22.343], [3.838, 4.575, 15.697], [5.108, 8.548, 22.351], [3.694, 10.3, 21.863], [7.695, 10.295, 23.444], [8.954, 3.287, 21.858], [3.617, 6.792, 19.683], [7.698, 6.795, 23.444], [7.699, 3.292, 23.441], [2.118, 10.231, 18.085], [9.2, 9.012, 14.277], [3.737, 8.552, 23.823], [0.658, 8.675, 14.071], [5.137, 6.714, 18.323], [8.948, 6.797, 21.859], [3.509, 10.337, 19.752], [8.818, 10.155, 19.666], [1.296, 8.547, 23.871], [10.169, 5.048, 20.219], [2.445, 6.797, 23.448], [8.851, 3.458, 19.703], [6.231, 3.295, 22.05], [7.284, 0.273, 18.622], [10.234, 3.354, 18.298], [3.624, 3.224, 19.762], [0.982, 3.294, 22.05], [6.554, 5.043, 23.871], [1.042, 5.041, 18.396], [4.776, 3.315, 18.018], [10.473, 2.976, 13.422], [2.447, 3.295, 23.445], [4.981, 3.843, 12.996], [10.236, 6.744, 18.232], [0.974, 6.797, 22.058], [4.866, 8.64, 20.155], [0.972, 10.298, 22.057], [8.971, 6.807, 19.782], [2.443, 10.298, 23.447], [8.989, 8.547, 23.814], [4.623, 6.404, 14.257], [6.11, 4.86, 18.281], [3.738, 1.547, 23.82], [3.704, 3.293, 21.862], [5.678, 4.729, 14.732], [6.223, 6.798, 22.06], [1.302, 5.044, 23.871], [10.359, 8.548, 22.343], [5.114, 5.044, 22.347], [10.184, 8.54, 20.19], [4.806, 8.668, 16.166], [2.358, 6.765, 17.903], [8.945, 10.298, 21.857], [4.177, 1.228, 15.686], [2.209, 3.237, 18.228], [6.549, 8.546, 23.874], [1.162, 4.969, 16.343], [9.771, 1.544, 20.091], [1.296, 1.55, 23.872], [7.687, 5.303, 19.529], [0.965, 8.458, 18.304], [4.728, 1.541, 20.278], [3.742, 5.046, 23.816], [8.988, 1.542, 23.816], [6.909, 0.448, 11.279], [2.883, 8.543, 14.339], [7.766, 8.325, 19.307], [1.138, 0.042, 14.115], [2.523, 6.272, 15.46], [3.177, 2.85, 16.436], [4.962, 8.362, 14.074], [4.636, 10.428, 18.065], [7.438, 10.31, 15.828], [2.174, 1.472, 19.952], [10.391, 1.453, 14.854], [2.357, 8.456, 19.807], [6.002, 8.813, 18.003], [3.027, 10.099, 16.034], [6.679, 1.66, 16.859], [0.139, 5.424, 13.849], [9.215, 4.269, 14.844], [10.159, 10.226, 18.193], [8.966, 2.542, 15.866], [1.08, 8.356, 16.103], [1.376, 1.611, 16.393], [1.28, 7.358, 12.574]]}, "structure_after_r2SCAN": {"cell_angstrom": [10.5, 10.5, 29.0], "elements": "Si O O Si Si Si Si O O Si Si O Si O O O O O O Si O O Si O O O O Si O Si O Si O O O O O O Si O O O Si O Si O Si Si O Si O Si Si O O Si O O O O O O O Si O Si O O O O O O O O O Hf Hf Hf O O O Hf O Hf O Hf O Hf Hf Hf O O O Hf O O Hf Hf O O Hf Hf O O O Hf O O Hf O O Hf O O O O O Hf Hf O O Hf O O Hf O O Hf Hf O O O O O O O O O O O Hf O O O O O O O Ce In In O O O In O Ce Ce Ce O In O O O O O", "tags": "0001100000110101011101100110010111110111010011111000110111100100101010101212122222122221221121121121212111221112112121221122122221112112112111221111111111111111111111", "positions_angstrom": [[0.76, 0.581, 5.82], [4.452, 4.374, 7.986], [8.65, 3.185, 6.709], [3.48, 3.539, 12.173], [10.038, 5.2, 10.234], [4.683, 7.5, 6.519], [5.706, 1.906, 5.912], [0.191, 9.733, 6.526], [2.17, 0.05, 5.167], [8.631, 1.666, 6.12], [6.094, 6.794, 10.392], [4.511, 6.81, 10.154], [9.533, 9.768, 7.669], [6.52, 9.52, 13.165], [4.379, 6.017, 5.906], [0.606, 4.498, 11.224], [1.183, 1.844, 6.745], [1.736, 0.41, 10.68], [8.744, 5.374, 11.146], [8.172, 1.382, 11.739], [5.341, 3.475, 5.647], [5.622, 10.012, 9.173], [7.558, 4.539, 11.788], [3.704, 10.429, 7.422], [3.813, 7.754, 7.875], [4.384, 10.128, 11.444], [0.021, 6.737, 9.956], [9.352, 4.511, 7.312], [2.787, 3.875, 6.009], [0.608, 4.332, 12.882], [4.206, 8.718, 5.529], [7.789, 9.912, 14.048], [10.315, 10.0, 9.056], [6.211, 3.027, 15.077], [7.224, 5.375, 15.996], [8.321, 0.844, 13.301], [7.197, 1.58, 5.369], [6.313, 8.283, 11.055], [3.207, 4.341, 9.089], [6.296, 5.416, 11.219], [8.646, 0.603, 7.362], [3.56, 4.04, 10.623], [1.56, 3.396, 6.956], [2.054, 3.38, 8.501], [3.24, 7.175, 9.249], [5.136, 5.081, 19.683], [0.901, 7.687, 10.943], [3.266, 0.806, 10.99], [2.216, 8.126, 10.062], [7.62, 7.162, 7.668], [9.89, 1.242, 5.126], [4.726, 0.668, 8.452], [5.912, 9.848, 10.777], [3.252, 1.919, 12.124], [8.622, 8.436, 7.665], [0.183, -0.024, 10.543], [7.08, 6.757, 9.123], [3.904, 1.406, 9.618], [7.578, 4.81, 13.372], [9.582, 4.357, 8.909], [0.354, 4.46, 6.677], [0.09, 9.079, 11.403], [4.675, 0.869, 5.192], [4.265, 4.461, 6.361], [9.611, 1.075, 11.041], [3.661, 10.243, 5.797], [2.478, 5.788, 8.983], [8.454, 5.859, 7.084], [2.253, 4.137, 13.112], [5.608, 1.663, 7.529], [7.705, 2.928, 11.539], [6.298, 7.531, 6.781], [2.638, 5.231, 19.404], [6.741, 1.67, 23.37], [7.476, 3.207, 18.104], [5.302, 1.669, 21.844], [0.996, 1.664, 18.0], [10.558, 5.165, 21.84], [6.415, 10.418, 21.557], [9.185, 5.163, 23.308], [3.889, 6.925, 21.364], [10.553, 1.669, 21.841], [4.341, 5.025, 15.764], [5.3, 8.67, 21.85], [3.887, 10.422, 21.361], [7.888, 10.418, 22.942], [9.147, 3.409, 21.356], [3.838, 6.954, 19.224], [7.891, 6.917, 22.942], [7.891, 3.414, 22.94], [2.278, 10.393, 17.582], [9.081, 8.93, 14.027], [3.929, 8.674, 23.322], [0.569, 8.634, 13.778], [5.317, 6.846, 17.769], [9.141, 6.919, 21.357], [3.717, 10.472, 19.239], [8.957, 10.273, 19.17], [1.489, 8.67, 23.369], [10.357, 5.187, 19.738], [2.638, 6.919, 22.946], [9.026, 3.601, 19.217], [6.424, 3.417, 21.548], [7.391, 0.384, 18.223], [10.389, 3.553, 17.784], [3.808, 3.316, 19.274], [1.174, 3.417, 21.549], [6.746, 5.165, 23.37], [1.251, 5.177, 17.96], [4.986, 3.38, 17.626], [10.276, 2.992, 13.215], [2.64, 3.417, 22.943], [4.817, 3.859, 12.95], [10.449, 6.859, 17.748], [1.167, 6.919, 21.556], [5.073, 8.76, 19.621], [1.165, 10.42, 21.555], [9.144, 6.932, 19.267], [2.636, 10.42, 22.946], [9.181, 8.669, 23.312], [4.778, 6.565, 13.763], [6.263, 4.962, 17.815], [3.931, 1.67, 23.318], [3.896, 3.416, 21.36], [5.779, 4.873, 14.376], [6.416, 6.92, 21.558], [1.494, 5.166, 23.369], [10.552, 8.67, 21.842], [5.307, 5.166, 21.845], [10.352, 8.663, 19.697], [4.493, 8.63, 15.654], [2.542, 7.003, 17.567], [9.137, 10.42, 21.355], [4.009, 1.622, 15.218], [2.371, 3.312, 17.799], [6.741, 8.668, 23.372], [1.728, 5.073, 15.963], [9.96, 1.68, 19.572], [1.488, 1.672, 23.37], [7.866, 5.443, 19.018], [1.131, 8.63, 17.919], [4.94, 1.638, 19.774], [3.934, 5.168, 23.314], [9.181, 1.664, 23.315], [7.045, 0.464, 11.03], [2.794, 8.823, 13.716], [7.961, 8.438, 18.707], [0.925, 0.054, 13.894], [3.067, 6.783, 15.406], [3.036, 3.336, 15.806], [4.806, 8.565, 13.445], [4.838, 10.551, 17.497], [7.264, 10.187, 15.554], [2.374, 1.576, 19.494], [10.196, 1.505, 14.613], [2.55, 8.653, 19.4], [6.156, 8.923, 17.403], [2.896, 10.441, 15.414], [6.613, 1.793, 16.581], [-0.091, 5.412, 13.898], [8.932, 4.402, 14.963], [10.301, 10.35, 17.707], [8.803, 2.482, 15.734], [1.229, 8.431, 15.732], [1.356, 1.819, 15.943], [1.174, 7.152, 12.422]]}, "run_times": ["melt and quench of 2 cells with the learned potential PET-MAD, 64 runs (166 atoms): 2,064 to 6,425 s each on 4 vCPUs (AMD EPYC, Intel Xeon).", "r²SCAN relaxation, 127 runs (166 atoms): 439 to 4,465 s each on 16 vCPUs (AMD EPYC, Intel Xeon).", "HSE06 single point, 4 runs (166 atoms): 802 to 1,595 s each on 16 vCPUs (AMD EPYC, Intel Xeon).", "r²SCAN relaxation, with no result as it passed its time limit: 21,604 s on 16 vCPUs (AMD EPYC)."]}